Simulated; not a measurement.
{"formula": "MgTa2Pd9", "space_group": "P4/mmm", "property": "Bader charges", "method": {"name": "r²SCAN, with Bader's analysis of the density", "program": "our DFT code", "known_error": "In our tests on over 100 crystals, our DFT code's and VASP's mean charges of an element differed by 0.01 e in the median, and by about 0.3 e at most, in perchlorates, where our DFT code's match a calculation with all the electrons."}, "notes": ["Sites are numbered by element in the order of the structure's list, and are given only where an element's atoms differ by 0.05 e or more.", "A Bader charge is not an oxidation state: in a salt it's usually smaller, and in an alloy it also counts how the atoms share the space.", "Our own script averages the atoms' charges, and gives any maximum of the density on a bond between two like atoms of a non-metal or metalloid to those atoms.", "Electrons between the atoms, as in an electride, count as an atom's unless the density has a maximum there.", "The values leave out spin–orbit coupling."], "structure": {"cell": {"a": 3.931, "c": 11.808}, "sites": [["Mg", "1a", 0, 0, 0], ["Ta", "2g", 0, 0, 0.3258], ["Pd", "1c", 0.5, 0.5, 0], ["Pd", "2e", 0, 0.5, 0.5], ["Pd", "2h", 0.5, 0.5, 0.3377], ["Pd", "4i", 0, 0.5, 0.1729]], "relaxed_in": "r²SCAN", "starting_structure": "a calculated one from the Alexandria database"}, "values": {"mean_charges_e": {"Mg": 1.6, "Ta": 1.62, "Pd": -0.54}, "charges_of_unlike_sites_e": {"Pd1": -0.66, "Pd2": -0.48, "Pd3": -0.49, "Pd4": -0.56}, "mean_basin_volumes_Å3": {"Mg": 5.6, "Ta": 12.9, "Pd": 16.8}}, "ground_state": {"method": "r²SCAN", "program": "our DFT code", "energy_above_hull_meV_per_atom": 15, "magnetic_order": "none"}, "run_times": {"this_property": ["Our DFT code, r²SCAN single point with Bader charges (12 atoms, 486 k-points): 39 s on 4 vCPUs (Intel Xeon)."]}}